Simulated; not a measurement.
{"material": "amorphous Co₈₀Ta₂₀", "nominal_atomic_percent": {"Co": 80.0, "Ta": 20.0}, "how_its_cells_were_made": "The learned potential PET-OMat-S 1.0 cooled 4 melts of about 100 atoms (starting temperature 2000 to 2100 K) at 16 to 48 K/ps, with its pressure corrected to DFT's, to 45% of their starting temperature, and then to 300 K in a few ps. VASP, in r²SCAN at one k-point, with collinear spin from a ferromagnetic start, then relaxed each glass's atoms and volume at 0 K. So fast a quench leaves more disorder than a real glass has, and the composition may really crystallise or unmix.", "cell": "Number 3 of 4. One cell's values scatter about the glass's.", "atoms_in_the_cell": {"Co": 80, "Ta": 20}, "structure": {"method": "A learned potential's quench, relaxed in r²SCAN by VASP.", "cubic_cell_side_angstrom": 10.687, "positions_angstrom": {"Co": [[4.0, 9.03, 2.05], [0.98, 7.05, 4.6], [7.41, 3.84, 1.64], [7.34, 4.38, 5.85], [5.29, 8.08, 5.58], [4.6, 1.5, 4.77], [10.27, 1.69, 4.01], [2.76, 0.04, 3.19], [5.25, 6.81, 7.58], [5.13, 7.19, 3.25], [8.85, 9.48, 1.43], [2.87, 5.97, 3.7], [4.9, 5.54, 5.38], [0.29, 5.16, 10.53], [0.49, 4.38, 8.25], [5.01, 5.51, 9.72], [3.32, 3.68, 4.18], [8.99, 10.21, 3.77], [6.92, 5.57, 3.73], [9.43, 6.11, 4.43], [5.7, 10.56, 6.32], [2.19, 2.63, 8.06], [3.13, 8.25, 4.22], [8.02, 8.08, 10.42], [10.28, 0.86, 0.31], [6.19, 2.17, 6.65], [10.1, 8.15, 3.06], [3.13, 7.07, 6.31], [2.89, 2.22, 0.11], [7.25, 6.45, 8.88], [4.07, 3.34, 6.36], [3.88, 1.14, 7.1], [6.01, 2.12, 2.62], [8.72, 5.42, 10.64], [3.64, 5.07, 7.76], [6.82, 4.15, 10.01], [8.88, 8.63, 7.48], [0.63, 5.99, 2.39], [0.16, 10.5, 2.37], [2.16, 0.02, 0.91], [3.65, 2.07, 2.47], [1.28, 0.72, 9.53], [10.24, 6.43, 6.72], [9.85, 4.36, 5.88], [1.58, 7.03, 0.01], [3.42, 7.08, 9.11], [4.88, 4.79, 2.79], [3.4, 0.4, 9.29], [3.26, 10.06, 5.55], [0.71, 3.99, 3.86], [1.51, 0.32, 7.2], [0.94, 9.78, 4.51], [10.21, 10.03, 8.65], [7.49, 9.36, 5.49], [6.63, 8.87, 7.85], [2.66, 4.65, 9.87], [1.72, 8.97, 9.18], [5.74, 0.39, 8.77], [7.4, 2.35, 8.61], [5.82, 3.44, 4.47], [9.62, 8.31, 5.29], [6.14, 8.65, 1.22], [0.37, 2.57, 6.41], [7.82, 0.3, 7.45], [10.16, 3.62, 1.71], [8.92, 2.97, 10.47], [4.83, 3.73, 0.77], [6.69, 1.94, 0.22], [9.91, 7.29, 0.94], [8.96, 5.66, 2.27], [0.77, 2.94, 10.36], [5.6, 7.98, 9.75], [6.9, 10.64, 2.1], [0.1, 9.26, 0.12], [6.03, 4.55, 7.66], [7.34, 1.1, 4.63], [3.69, 9.02, 10.47], [1.17, 1.94, 2.14], [1.55, 6.38, 8.24], [8.58, 2.36, 6.3]], "Ta": [[4.81, 0.49, 0.75], [8.65, 1.51, 1.99], [7.94, 10.69, 10.01], [6.58, 6.17, 1.06], [2.03, 1.66, 5.02], [4.74, 2.79, 9.05], [2.28, 4.22, 1.69], [10.06, 7.17, 9.08], [1.66, 8.39, 2.13], [7.58, 7.99, 3.33], [4.0, 9.18, 7.77], [1.81, 4.81, 6.01], [9.87, 0.14, 6.05], [3.81, 6.62, 1.07], [5.33, 9.99, 3.83], [7.53, 6.78, 6.22], [8.7, 4.52, 8.16], [10.0, 1.84, 8.46], [8.58, 3.59, 3.9], [1.1, 8.5, 6.77]]}}, "density": {"method": "The volume that VASP's r²SCAN gave after the learned potential's quench.", "known_error": "Against 31 measured amorphous metals it was 3% high on average, and its root-mean-square error in a change was 9%.", "g_per_cm3": 11.3}}